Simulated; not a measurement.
{"material": "amorphous Y₂O₃", "defect": "Hf in place of Y", "method": "These results are calculated by density functional theory, in the hybrid HSE06 unless a key names another functional. The film is modelled by 6 periodic cells, with no surface, which were chosen from 12 for a low energy and a wide gap. First the learned potential PET-MAD-S 1.6 quenched them from the melt at about 600 K/ps, with springs to keep hot anions from pairing. r²SCAN then aged each by keeping whichever of over 100 local disturbances lowered it, and r²SCAN+rVV10 relaxed it to zero stress. Plain r²SCAN then relaxed its atoms once more. Each site is a random Y atom of a cell. The film only relaxes about the defect, and isn't melted or annealed with it, so an impurity that was there during growth may be bonded otherwise. Our plane-wave PAW DFT code relaxed each charge at fixed volume and spin, first in r²SCAN (500 eV) from distorted starts and from the neighbouring charges' structures, and then in HSE06 (450 eV) from the best of those, at the k-point (¼, ¼, ¼), with Γ too for the band edges. Spin–orbit coupling and zero-point motion are left out. Charged cells have Kumagai and Oba's correction, and vertical levels that of Gake et al., both in our own code, with the film's dielectric constants from perturbation theory in r²SCAN, at Γ in one to three of its cells.", "known_error": "In our tests, mostly on vacancies, H and main-group guests in oxides and nitrides, a site's thermodynamic level in HSE06 moved by 0.05 eV in VASP at the same structures (root mean square), by 0.2 in a cell four times as large, and by 0.2 with 60% more starts, which moved a mean of six sites by 0.1. Most hardly moved, and a few by 1 eV or more. Those starts moved HSE06's vertical levels by 0.4 eV, and formation energies in both HSE06 and r²SCAN by 0.2, apart from two sites in Si₃N₄. Where we compared them, HSE06's gaps of such cells lay from about 1.5 eV under measured ones (SiO₂ and AlN) to about 1 over (Nb₂O₅), so whether a level near an edge is in a real film's gap isn't settled.", "check_against_measurements": "In HSE06, eleven vertical levels in amorphous oxides were 0.9 eV from measured absorption, photoemission and detrapping energies (root mean square), which misses our bar of 0.6, though an absorption also has the attraction that these leave out. The error in a change was 1.2 eV, against 2.1 for predicting none. HSE06's thermodynamic levels in two silicate glasses failed against redox potentials in melts: under 80% of pairs were in order, and changes were worse than predicting none. A melt compensates each charge and these cells don't, and the errors follow the defect's charge, by about 1 eV for each unit.", "definitions": "A level is the Fermi level at which two relaxed charges are equal in energy, whatever barrier lies between them. A vertical level keeps the atoms of its first charge, and has no attraction between electron and hole. Each method's edges are its own highest filled and lowest empty levels of the same cell with nothing added. They can be tail states, and they and the film's own traps can lie on the miscoordinated atoms that a fast quench leaves. U is the level at which a charge gains an electron less that at which it loses one. It is given only at sites where every carrier is on or beside the defect, and the spin on the Hf changes in both steps with no bond between anions made or broken, so its mean needn't be the difference of the mean levels. A carrier counts as spread if under about half of it lies in a sphere of 15 atoms' volume. So small a cell can't hold a shallow, hydrogen-like state. A state with no unpaired electron is spin-restricted. Each method has its own state of each charge, which is the lowest that it found, except that one with a spread carrier has to be 0.7 eV lower to count, and one with a carrier trapped elsewhere 0.5 eV. Charges that weren't tried can be lower, as the film itself can trap further carriers. A bond is any contact within 0.45 Å of the covalent radii's sum that no third atom bridges at over 80°. Formation energies have the Fermi level at the method's own valence edge, and exchange atoms with hcp Hf and hcp Y. They leave out what the glass itself gained, where undoing the defect shows a gain. If the Hf held all the change, its formal valence would be the charge plus 3.", "charges_tried": ["+1", "0", "−1"], "sites": 6, "levels": [{"charges": "+1/0", "above_valence_edge_in_hse06_ev": {"mean": 4.59, "standard_deviation": 0.14, "sites": 6}, "below_conduction_edge_in_hse06_ev": {"mean": 0.61, "standard_deviation": 0.16, "sites": 6}, "above_valence_edge_by_site_in_hse06_ev": [4.55, 4.53, 4.87, 4.52, 4.47, 4.61], "above_valence_edge_where_all_carriers_are_on_or_beside_the_defect_in_hse06_ev": {"mean": 4.67, "standard_deviation": 0.18, "sites": 3}, "above_valence_edge_in_r2scan_ev": {"mean": 3.78, "standard_deviation": 0.16, "sites": 6}, "notes_on_hse06": ["At 3 of the 6 sites a carrier lies mainly on the film's atoms beyond the defect's first neighbours at charge 0, in a trap that the film has anyway or that the defect made."]}, {"charges": "0/−1", "above_valence_edge_in_hse06_ev": {"mean": 4.68, "standard_deviation": 0.22, "sites": 6}, "below_conduction_edge_in_hse06_ev": {"mean": 0.51, "standard_deviation": 0.22, "sites": 6}, "above_valence_edge_by_site_in_hse06_ev": [4.63, 4.76, 4.98, 4.67, 4.74, 4.32], "above_valence_edge_where_all_carriers_are_on_or_beside_the_defect_in_hse06_ev": {"mean": 4.69, "standard_deviation": 0.34, "sites": 3}, "above_valence_edge_in_r2scan_ev": {"mean": 3.9, "standard_deviation": 0.28, "sites": 6}, "notes_on_hse06": ["At 3 of the 6 sites a carrier lies mainly on the film's atoms beyond the defect's first neighbours at charge 0 and −1, in a trap that the film has anyway or that the defect made."]}, {"charges": "+1/−1", "above_valence_edge_in_hse06_ev": {"mean": 4.64, "standard_deviation": 0.15, "sites": 6}, "below_conduction_edge_in_hse06_ev": {"mean": 0.56, "standard_deviation": 0.16, "sites": 6}, "above_valence_edge_by_site_in_hse06_ev": [4.59, 4.64, 4.92, 4.59, 4.61, 4.46], "above_valence_edge_where_all_carriers_are_on_or_beside_the_defect_in_hse06_ev": {"mean": 4.68, "standard_deviation": 0.23, "sites": 3}, "above_valence_edge_in_r2scan_ev": {"mean": 3.84, "standard_deviation": 0.19, "sites": 6}, "notes_on_hse06": ["At 3 of the 6 sites a carrier lies mainly on the film's atoms beyond the defect's first neighbours at charge −1, in a trap that the film has anyway or that the defect made."]}], "vertical_levels": [{"from_charge": "0", "to_charge": "+1", "above_valence_edge_in_hse06_ev": {"mean": 3.28, "standard_deviation": 0.34, "sites": 3}, "below_conduction_edge_in_hse06_ev": {"mean": 1.92, "standard_deviation": 0.25, "sites": 3}, "above_valence_edge_by_site_in_hse06_ev": [null, 3.29, 3.62, null, null, 2.93], "notes_on_hse06": ["At 3 of the 6 sites there is no value, as a carrier lay away from the defect, the orbital nearest the gap wasn't the defect's, the changed state wasn't found on it, or a calculation failed. The mean leaves such sites out."]}, {"from_charge": "−1", "to_charge": "0", "above_valence_edge_in_hse06_ev": {"mean": 2.92, "sites": 1}, "below_conduction_edge_in_hse06_ev": {"mean": 2.18, "sites": 1}, "above_valence_edge_by_site_in_hse06_ev": [null, null, null, null, null, 2.92], "notes_on_hse06": ["At 5 of the 6 sites there is no value, as a carrier lay away from the defect, the orbital nearest the gap wasn't the defect's, the changed state wasn't found on it, or a calculation failed. The mean leaves such sites out."]}], "u_by_charge_in_hse06_ev": {"0": {"mean": 0.02, "standard_deviation": 0.27, "sites": 3}}, "states_in_hse06": [{"charge": "+1", "sites_where_it_is_the_lowest_of_the_charges_tried_somewhere_in_the_gap": 6, "sites_by_unpaired_electrons": {"0": 6}, "bonds_of_the_added_Hf": {"O": {"mean_number": 6.0, "mean_length_angstrom": 2.14}}, "formation_energy_in_r2scan_ev": {"mean": -2.33, "standard_deviation": 0.49, "sites": 6}}, {"charge": "0", "sites_by_where_its_carriers_lie": {"some trapped elsewhere in the film": 3, "on or beside the defect": 3}, "sites_where_it_is_the_lowest_of_the_charges_tried_somewhere_in_the_gap": 5, "sites_by_unpaired_electrons": {"1": 6}, "sites_by_element_with_most_spin": {"Y": 3, "Hf": 3}, "the_guests_spin_and_bonds_are_of": "the 3 of these sites with no carrier elsewhere", "spin_on_the_added_Hf_where_the_state_has_unpaired_electrons": {"mean": 0.26, "standard_deviation": 0.04, "sites": 3}, "bonds_of_the_added_Hf": {"O": {"mean_number": 5.3, "mean_length_angstrom": 2.13}}, "formation_energy_in_r2scan_ev": {"mean": 1.46, "standard_deviation": 0.51, "sites": 6}}, {"charge": "−1", "sites_by_where_its_carriers_lie": {"some trapped elsewhere in the film": 3, "on or beside the defect": 3}, "sites_where_it_is_the_lowest_of_the_charges_tried_somewhere_in_the_gap": 6, "sites_by_unpaired_electrons": {"0": 5, "2": 1}, "sites_by_element_with_most_spin": {"Y": 1}, "the_guests_spin_and_bonds_are_of": "the 3 of these sites with no carrier elsewhere", "bonds_of_the_added_Hf": {"O": {"mean_number": 5.0, "mean_length_angstrom": 2.14}}, "formation_energy_in_r2scan_ev": {"mean": 5.35, "standard_deviation": 0.49, "sites": 6}}], "film": {"cells": 6, "atoms_in_a_cell": {"O": 63, "Y": 42}, "atoms_of_all_its_cells_by_number_of_bonds_in_r2scan": {"O": {"3": 35, "4": 296, "5": 45, "6": 2}, "Y": {"5": 39, "6": 160, "7": 53}}, "density_in_r2scan_rvv10_g_per_cm3": 5.09, "static_dielectric_constant_in_r2scan": 17.94, "electronic_dielectric_constant_in_r2scan": 3.91, "gap_in_hse06_ev": 5.2, "gap_in_r2scan_ev": 4.19, "cells_found_to_trap_one_hole_stably_with_nothing_added_in_hse06": "6 of 6", "level_of_that_hole_above_valence_edge_in_hse06_ev": {"mean": 0.88, "standard_deviation": 0.12, "sites": 6}, "cells_found_to_trap_one_electron_stably_with_nothing_added_in_hse06": "6 of 6", "level_of_that_electron_above_valence_edge_in_hse06_ev": {"mean": 4.74, "standard_deviation": 0.13, "sites": 6}}, "run_times": ["a batch of r²SCAN relaxations in our DFT code, 80 runs (105 atoms): 16 to 908 s each on 16 vCPUs (AMD EPYC).", "a batch of r²SCAN single points in our DFT code, 6 runs (105 atoms): 10 to 14 s each on 16 vCPUs (AMD EPYC).", "a batch of HSE06 relaxations in our DFT code, 31 runs (105 atoms): 70 to 1,828 s each on 16 vCPUs (AMD EPYC, Intel Xeon).", "a batch of HSE06 single points in our DFT code, 9 runs (105 atoms): 34 to 346 s each on 16 vCPUs (AMD EPYC)."]}